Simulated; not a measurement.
{"formula": "Tl2SeO4", "space_group": "Pnma", "property": "electric field gradients and quadrupole couplings", "method": {"name": "r²SCAN", "program": "dft", "known_error": "In our tests on 74 crystals, 83 quadrupole couplings of various elements lay typically 10% from the measured ones, and within 25% four times in five, though small ones can be far off."}, "notes": ["The gradients are for atoms at rest. Vzz is the tensor's principal value of largest size. A coupling is the size of eQVzz/h, for the isotope's tabulated quadrupole moment Q (Stone, IAEA, INDC(NDS)-0833, 2021). A site's number counts its element's sites in the structure's order.", "Spin–orbit coupling is left out, which can move the gradients at and beside Tl. In our tests it moved some heavy elements' by next to nothing, and Bi's in Bi₂Se₃ by over half.", "We haven't compared a gradient at Tl1 and Tl2 with measurement, so the known error doesn't cover it.", "The remaining notes are on the crystal's structure and ground state.", "The gap in r²SCAN is typically 20 to 30% too narrow, by our tests.", "With spin–orbit coupling a gap in r²SCAN is usually too narrow, so it needn't be nearer the real one than the gap without."], "caution": "The crystal's structure or ground state is in some doubt; see the notes after the results.", "structure": {"cell": {"a": 8.008, "b": 5.873, "c": 11.26}, "sites": [["Tl", "4c", 0.0156, 0.25, 0.2226], ["Tl", "4c", 0.3251, 0.25, 0.9184], ["Se", "4c", 0.2932, 0.25, 0.5712], ["O", "4c", 0.2541, 0.25, 0.4265], ["O", "4c", 0.4951, 0.25, 0.5986], ["O", "8d", 0.2074, 0.0176, 0.6275]], "relaxed_in": "r²SCAN", "starting_structure": "a calculated one from the Materials Project"}, "values": {"sites": {"Tl1": {"Vzz_1e21_V_per_m2": -6.7, "asymmetry": 0.38}, "Tl2": {"Vzz_1e21_V_per_m2": 4.75, "asymmetry": 0.4}, "Se": {"Vzz_1e21_V_per_m2": 1.12, "asymmetry": 0.18}, "O1": {"Vzz_1e21_V_per_m2": 16.4, "asymmetry": 0.02, "Vzz_axis": "towards a neighbouring Se", "isotope": "17O", "quadrupole_coupling_size_MHz": 10.2, "highest_NQR_line_MHz": 3.05}, "O2": {"Vzz_1e21_V_per_m2": 17.5, "asymmetry": 0.04, "Vzz_axis": "towards a neighbouring Se", "isotope": "17O", "quadrupole_coupling_size_MHz": 10.8, "highest_NQR_line_MHz": 3.24}, "O3": {"Vzz_1e21_V_per_m2": 16.6, "asymmetry": 0.05, "Vzz_axis": "towards a neighbouring Se", "isotope": "17O", "quadrupole_coupling_size_MHz": 10.3, "highest_NQR_line_MHz": 3.09}}}, "ground_state": {"method": "r²SCAN", "program": "dft", "energy_above_hull_meV_per_atom": 0, "magnetic_order": "none"}, "notes_on_the_results": {"notes": ["By Löwdin's projections, O1's p orbital along the axis of Vzz holds 1.37 electrons, and the two across it 1.78 each on average; O2's p orbital along the axis of Vzz holds 1.35 electrons, and the two across it 1.80 each on average; O3's p orbital along the axis of Vzz holds 1.36 electrons, and the two across it 1.78 each on average. These counts move charge from anions to cations, so they compare only between sites with like neighbours, and to about 0.03 electron. In our tests such counts followed large changes of a gradient, but not always those of about 10%.", "The remaining notes are on the crystal's structure and ground state.", "The ground state's band edges weren't searched for again with spin–orbit coupling, so its gap with that may be too wide."]}, "run_times": {"this_property": ["r²SCAN single point with electric field gradients (28 atoms, 80 k-points): 14 s on 16 vCPUs (AMD EPYC).", "r²SCAN single point (28 atoms, 80 k-points): 21 s on 16 vCPUs (AMD EPYC).", "Together these used 9.3 vCPU-minutes."]}}